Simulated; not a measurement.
{"formula": "CdBeS2", "space_group": "I-42d", "property": "point defect", "of": {"defect": "S vacancy"}, "method": {"name": "HSE06 supercell at one k-point, with the atoms held where r²SCAN left them after a search in PBEsol, and corrected for its size", "program": "VASP 6.6.1, with our DFT code for the band gap and the permittivities, and pydefect 0.10.1 for the correction", "known_error": "Seven anion vacancies' levels were 0.5 eV from measured ones on average."}, "notes": ["Charges from +2 to −2 were calculated, in a supercell of 48 atoms whose images lie 10.0 Å apart. There, at one mean-value k-point, away from Γ, VASP relaxed 14 defect structures with PBEsol, and then, with r²SCAN, the best at each charge that the defect held. A relaxation stops, often at its first step in the second functional, once it is predicted to gain under 4 meV more in the first or 8 meV in the second, and that gain is counted. One that runs out of steps may have up to 50 meV left. The size correction (after Kumagai and Oba) uses a static permittivity of 8.9 to 9.0 by axis.", "The remaining notes are on the crystal's structure and ground state.", "The gap in r²SCAN is typically 20 to 30% too narrow, by our tests."], "caution": "Some of these results are doubtful; see the notes after them.", "structure": {"cell": {"a": 5.47, "c": 10.183}, "sites": [["Cd", "4a", 0, 0, 0], ["Be", "4b", 0, 0, 0.5], ["S", "8d", 0.3137, 0.25, 0.125]], "relaxed_in": "r²SCAN", "starting_structure": "a calculated one from the Alexandria database"}, "values": {"host_band_gap_eV": 3.52, "stable_charges": [2, 0], "transition_levels": [{"charges": "+2/0", "above_valence_band_eV": 1.54, "below_conduction_band_eV": 1.98}]}, "ground_state": {"method": "r²SCAN", "program": "our DFT code", "energy_above_hull_meV_per_atom": 36, "magnetic_order": "none"}, "notes_on_the_results": {"notes": ["VASP then ran HSE06 on five of the defect's structures and on the perfect cell, with the atoms held. Those are the states that were stable in r²SCAN or might become so, and the hybrid hasn't tested any other charge. The valence-band top is the perfect cell's highest level, moved by r²SCAN's step from its k-point to the true top, and the gap of 3.5 eV is HSE06's by our DFT code.", "As the Fermi level rises through the gap, the defect's charge goes from +2 to 0. (+2/0) lies 1.54 eV above the valence-band top and 1.98 eV below the conduction-band bottom. It takes more than one electron at once (negative U), and there the charge +1 lies 0.20 eV higher. No negative state was found to be stable in the gap (though the crossing (0/−1) lies only 0.24 eV inside the conduction band).", "Counting from the valence-band top, the study from r²SCAN's energies, in the same gap, has (+2/0) at 1.44 eV.", "At a charge of +2, its 2 nearest Be (at first 2.13 Å away) move about 0.55 Å outwards, and its 2 nearest Cd (at first 2.54 Å away) move about 0.5 Å outwards. At a charge of 0, its 2 nearest Be (at first 2.13 Å away) move about 0.4 Å outwards, and its 2 nearest Cd (at first 2.54 Å away) move about 0.6 Å inwards.", "HSE06 often makes so wide a gap too narrow, by a few tenths of an eV or, in the widest, by over 2 eV, so levels may lie further from one edge or both than is given, and one just inside the true gap may be missed."]}, "run_times": {"this_property": ["Our DFT code, r²SCAN single point (8 atoms, 75 k-points): 7 s on 4 vCPUs (Intel Xeon).", "Our DFT code, HSE06 single point (8 atoms, 75 k-points): 28 s on 16 vCPUs (Intel Xeon).", "Our DFT code, r²SCAN single point with band energies (8 atoms, 147 k-points, bands at 4 k-points): 8 s on 4 vCPUs (Intel Xeon).", "Our DFT code, r²SCAN DFPT Γ-point phonons, permittivity and Born charges with their ground state (8 atoms, 5×5×5 k-mesh, further k-points of its own for the field's response): 19 s on 16 vCPUs (AMD EPYC).", "pydefect, finite-size charge corrections, 18 runs: 2 to 5 s each on 4 vCPUs, summing to 43 s.", "Its runs, timed or not, include those on the perfect crystal, and the semilocal search for the defect's structures."]}}